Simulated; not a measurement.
{"property": "capture of carriers at a defect's level", "host": "Hf₀.₅Zr₀.₅O₂ in hafnia's polar orthorhombic form, with Hf and Zr in alternate (001) planes", "formula": "HfZrO4", "space_group": "Pc", "defect": "C on a site of O next to La on a site of Hf", "symbol": "C_O–La_Hf", "level": "(+1/0)", "series": ["Capture at the levels of C_O–La_Hf in Hf₀.₅Zr₀.₅O₂ in hafnia's polar orthorhombic form, with Hf and Zr in alternate (001) planes", "Capture at the (+1/0) level of C_O in Hf₀.₅Zr₀.₅O₂ in hafnia's polar orthorhombic form, with Hf and Zr in alternate (001) planes, alone and with a neighbouring defect", "Capture at the (+1/0) level of La_Hf in Hf₀.₅Zr₀.₅O₂ in hafnia's polar orthorhombic form, with Hf and Zr in alternate (001) planes, alone and with a neighbouring defect"], "method": "Every value is calculated by DFT, and not measured, in our plane-wave PAW DFT code. Each is under its method's name: the screened hybrid HSE06; DD-r²SCAN, which is r²SCAN with a share of 1/ε∞ = 0.205 of unscreened exact exchange; the middle-range hybrid HISS; or plain r²SCAN, whose gap is too narrow. The cell has 144 sites, on r²SCAN's lattice, with one mean-value k-point and smooth cutoffs centred on 510 eV (HSE06 and HISS) and 540 eV (DD-r²SCAN and r²SCAN). Each charge's start came from a search of many sites, shapes and spins in r²SCAN and HSE06, on an earlier build. HSE06 relaxed those starts. To find two states that a downhill path joins, one charge's structure is then given the other charge and relaxed. Each method relaxed both states at those spins, and followed each along the line through the minima, with closed shells kept unpolarised. Lower electronic states were searched for at both minima's structures, and not at the other points. The points take a looser SCF tolerance than the default, which moved a test's energy by under 0.2 meV. Where the carrier leaves its orbital on the defect, the difference of the two curves is extended as a straight line. Levels have Kumagai and Oba's correction (Phys. Rev. B 89, 195205), and count from that method's own band edges. The ions beyond the cell are added, as a second vibration that a point charge displaces, to the relaxation energies, Huang–Rhys factors, light, barriers and cross-sections. Cross-sections follow Alkauskas, Yan and Van de Walle (Phys. Rev. B 90, 075202), on each method's anharmonic curves. All take HSE06's electron–phonon coupling with the bands within 26 meV of the edge, uncorrected for the cell's charge, and a point charge's Sommerfeld factor at HSE06's harmonic mean mass. That analysis is by our own code. There is no spin–orbit coupling, dispersion term, vibrational entropy or narrowing of the gap by vibrations.", "lab_check": {"result": "This kind missed most of the marks that were set before it was compared with measurements. Only its levels passed. The figures are HSE06's, mostly for Si, Ge and GaN, and no gate oxide or silicon nitride was checked.", "levels": "Passed in HSE06 and DD-r²SCAN, and missed in the other two. 55 of 57 were found, and missed by 0.13 eV on average (10% of the gap), and by up to 0.67. DD-r²SCAN's missed by 0.13, HISS's by 0.18 and r²SCAN's by 0.28. Differences within a host missed by 0.14 eV, which is 90% of their mean size, though those over 0.2 eV had the right sign in 93% of pairs. The only three in oxides (Ga₂O₃ and ZnO) were all about 0.4 eV too shallow (34 to 71% of their depth). HSE06's gaps of GaN and AlN are 8% too narrow, and the other hybrids' 5 to 16% too wide. Oxides' gaps may be further off.", "relaxation_energies": "Missed. 20 were too large by 0.17 eV on average (53% of the measured mean), as an offset and not a factor, and the other hybrids' were larger still. In GaN about 0.07 eV of that comes from how the measured ones are defined. Changes within a host were good to 28%, and those over 0.1 eV had the right sign in 96% of pairs. Ten phonon energies were 37% too low, largely as they leave out the ions beyond the cell.", "light": "Missed. All 16 energies were too low, by 0.45 eV on average (17%; DD-r²SCAN's missed by 12% and HISS's by 11%) and by up to 1.3 in ZnO, though changes over 0.2 eV within a host all had the right sign. Ten widths in GaN were within 11% on average, but their order was unreliable.", "cross_sections": "Missed badly. 30 of 44 got a value. The 16 that release under three times their relaxation energy were off by a median factor of 10, and by up to 10⁵. The other 14 were off by a median factor of about 6,000, and by up to 10¹⁰ or more, nearly all too low, as were all 7 at attractive centres.", "barriers": "Missed. The cross-sections' own had a value for only 11, which missed by 0.02 eV on average, or as much as their size. Of the 16 classical barriers on the curves, 8 were under 0.1 eV, and the rest were 0.12 to 2.3 eV. So a high barrier or a small cross-section here doesn't show that the real capture is slow."}, "known_error": "A random sample, of 69 levels of 25 defects, was repeated in HSE06 in a cell about twice as large, at one k-point. In gaps over 2 eV the levels moved by 0.3% of the gap on average, the relaxation energies by 1.5% of their mean and the barriers by 5% of theirs. In narrower gaps those were 1.3%, 7% and 27%, the last mostly in a few cases. Cross-sections typically moved under twofold, but at worst by over 10⁵ (in Ge). By the later, fuller set of those repeats, about one in nine distances between the minima, and one in seven Huang–Rhys factors, moved by 10% or more. Searching 26 crossings in all coordinates changed their barriers by about 20% of their mean, and lowered 5 by over 0.1 eV. In a small cell, VASP's HSE06 repeated 172 sums of the two relaxation energies to 0.3% of their mean in the wider gaps, and to 0.5% in the narrower. In one more it ended in another electronic state, and was 55% higher. A barrier that rests on an extended curve is rough. Searching 61 defects again, with three times the random moves, found a lower state at 7 of their 183 stable charges (4%).", "definitions": "Q is the mass-weighted distance along the straight line from the higher charge's minimum (x = 0) to the lower's (x = 1). A charge's relaxation energy is its energy at the other's structure above its own minimum. Its phonon energy is from the cell's curvature along Q about that minimum, and its Huang–Rhys factor counts the phonons in its relaxation. A barrier on the curves is the least classical energy at which the two states meet, with the carrier at its band's edge. Tunnelling or a crossing off the line can make a real activation energy far lower, and a repulsive centre's field adds to it. Marcus's is (released − λ)²/4λ, for the mean relaxation energy λ, where the two are within twofold. A capture is inverted if it releases more than the final charge's relaxation energy. Light's energies are vertical ones, between the level and that band's edge. They're given where they lie in the gap and both charges keep the carrier on the defect, and don't show that it glows. A width is at half height, for a Gaussian. It takes one vibration along the line for all those in the cell, and so is narrower than they would give wherever soft and stiff ones both take part. A cross-section is for direct capture by many phonons alone, into one final structure, and is the coefficient over √(3kT/m), with the density-of-states mass. It leaves out capture through excited or hydrogen-like states, other vibrations, Auger capture and light, so a real one can be far larger. The carrier is taken to be in its band, though many oxides trap holes by themselves. A host's atom between the sites, with an empty site beside it, has sometimes just swung aside by about 1 Å, with its bonds whole. A small v is a vacancy.", "notes_with_values_in_HSE06_unless_they_name_another_method": ["In this host HSE06 traps a hole with no defect, about 0.35 eV from its band's edge. So a defect binds one only by as much as its level is deeper than that.", "Some of these results are doubtful; see the notes after them."], "band_gap_eV": {"HSE06": 5.62, "DD-r²SCAN": 6.33, "HISS": 6.49, "r²SCAN": 4.47}, "level_above_valence_band_eV": {"HSE06": 3.24, "DD-r²SCAN": 3.45, "HISS": 3.79, "r²SCAN": 2.28}, "distance_between_the_minima_u½Å": {"HSE06": 5.34, "DD-r²SCAN": 5.31, "HISS": 5.35, "r²SCAN": 5.24}, "longest_move_of_an_atom_Å": {"HSE06": 0.55, "DD-r²SCAN": 0.56, "HISS": 0.56, "r²SCAN": 0.57}, "part_of_each_relaxation_energy_from_ions_beyond_the_cell_eV": 0.29, "states": [{"charge": 1, "net_spin_μB": 0, "structure_in_HSE06": "One C lies 0.99 Å from a 4-fold site of O, with 2 O at 1.47 to 1.48 Å, 2 Zr at 2.15 to 2.36 Å, 1 Hf at 2.47 Å and 1 La at 2.78 Å. One La lies on a 7-fold site of Hf, with 7 O at 2.28 to 2.81 Å and 1 C at 2.78 Å. Those two atoms are 2.78 Å apart. Of the host's other atoms, these have drawn together: Zr–O from 3.23 to 2.42 Å.", "relaxation_energy_eV": {"HSE06": 1.7, "DD-r²SCAN": 1.68, "HISS": 1.82, "r²SCAN": 1.45}, "phonon_energy_meV": {"HSE06": 58, "DD-r²SCAN": 57, "HISS": 61, "r²SCAN": 52}, "Huang_Rhys_factor": {"HSE06": 28.0, "DD-r²SCAN": 28.0, "HISS": 28.0, "r²SCAN": 26.0}}, {"charge": 0, "net_spin_μB": 1, "structure_in_HSE06": "One C lies 0.88 Å from a 4-fold site of O, with 1 O at 1.40 Å, 2 Zr at 2.15 to 2.59 Å, 1 Hf at 2.17 Å and 1 La at 2.58 Å. One La lies on a 7-fold site of Hf, with 7 O at 2.29 to 2.79 Å and 1 C at 2.58 Å. Those two atoms are 2.58 Å apart. Of the host's other atoms, these have drawn together: Zr–O from 3.23 to 2.58 Å.", "relaxation_is_a_rough_one_from_an_extended_curve_in": "HSE06, DD-r²SCAN, HISS and r²SCAN", "relaxation_energy_eV": {"HSE06": 2.9, "DD-r²SCAN": 3.16, "HISS": 3.29, "r²SCAN": 2.75}, "phonon_energy_meV": {"HSE06": 34, "DD-r²SCAN": 35, "HISS": 36, "r²SCAN": 34}, "Huang_Rhys_factor": {"HSE06": 79.0, "DD-r²SCAN": 85.0, "HISS": 86.0, "r²SCAN": 76.0}}], "electron_capture": {"reaction": "C_O–La_Hf(+1) + e⁻ → C_O–La_Hf(0)", "centre": "attractive", "energy_released_eV": {"HSE06": 2.38, "DD-r²SCAN": 2.88, "HISS": 2.7, "r²SCAN": 2.19}, "barrier_rests_on_an_extended_curve_in": "HSE06, DD-r²SCAN, HISS and r²SCAN", "barrier_on_the_curves_eV": {"HSE06": 0.07, "DD-r²SCAN": 0.02, "HISS": 0.07, "r²SCAN": 0.07}, "Marcus's_barrier_eV": {"HSE06": 0.0, "DD-r²SCAN": 0.02, "HISS": 0.0, "r²SCAN": 0.0}, "absorbed_light_that_frees_the_carrier_eV": {"HSE06": 4.08, "DD-r²SCAN": 4.56, "HISS": 4.52, "r²SCAN": 3.64}, "doubts_on_the_cross_section": "A value over 2.4e-14 cm² passes what s-wave scattering allows at 300 K, so it only shows that the capture is very fast.", "direct_multiphonon_cross_section_at_300_K_cm²": {"HSE06": 1.1e-13, "DD-r²SCAN": 4.5e-13, "HISS": 7.6e-14, "r²SCAN": 6.9e-14}, "its_range_among_the_hybrids_in_decades": 0.8, "in_HSE06": {"coupling_eV_per_u½Å": 0.033, "coupling_taken_at": "C_O–La_Hf(0)", "Sommerfeld_factor_at_300_K": 9.2, "coefficient_at_300_K_cm³_per_s": 9.3e-07, "cross_section_cm²": {"150 K": 1.4e-13, "450 K": 9.9e-14}, "its_activation_energy_near_300_K_eV": 0.0}}, "hole_capture": {"reaction": "C_O–La_Hf(0) + h⁺ → C_O–La_Hf(+1)", "centre": "neutral", "energy_released_eV": {"HSE06": 3.24, "DD-r²SCAN": 3.45, "HISS": 3.79, "r²SCAN": 2.28}, "barrier_on_the_curves_eV": {"HSE06": "not found, as the level stops moving", "DD-r²SCAN": "not found, as the level stops moving", "HISS": "not found, as the level stops moving", "r²SCAN": "not found, as the level stops moving"}, "Marcus's_barrier_eV": {"HSE06": 0.1, "DD-r²SCAN": 0.11, "HISS": 0.15, "r²SCAN": 0.0}, "emitted_light_eV": {"HSE06": 1.54, "DD-r²SCAN": 1.77, "HISS": 1.97, "r²SCAN": 0.83}, "its_width_at_0_K_eV": {"HSE06": 0.4, "DD-r²SCAN": 0.4, "HISS": 0.4, "r²SCAN": 0.39}, "no_cross_section": "The curves give none."}, "agreement_between_methods": {"the_level_lies": {"in the gap's upper half": "HSE06, DD-r²SCAN, HISS and r²SCAN"}, "the_electron's_capture_is": {"not inverted": "HSE06, DD-r²SCAN, HISS and r²SCAN"}, "the_hole's_capture_is": {"inverted": "HSE06, DD-r²SCAN, HISS and r²SCAN"}, "range_of_λ_among_the_hybrids_as_percent_of_its_mean": 11}, "atoms_in_HSE06": {"orbital_that_takes_the_carrier": "By Löwdin's projections at x = 0.4 and one k-point, which can make like atoms differ, it has 35% on C1 (mostly p), 16% on O2 (mostly p), 12% on Hf1 (mostly d) and 6% on Zr2 (mostly d), and 3% on the half of the atoms that is furthest from the defect.", "bonds_and_near_distances_that_change_most_Å_from_+1_to_0": ["O2–C1 1.476 → 2.542", "O2–Hf3 2.817 → 2.236", "Hf1–C1 2.474 → 2.169", "Zr2–C1 2.358 → 2.591", "C1–La1 2.780 → 2.578", "Hf2–O2 2.309 → 2.132"], "columns": "atom | place at x = 0, in Å from the defect's middle | move to x = 1, in Å | moments at x = 0 and 1, in μB | Bader charges likewise", "nearest_atoms": ["C1 | -0.73 -0.80 0.88 | 0.08 -0.20 -0.50 | 0.00 0.46 | -0.10 -0.53", "La1 | 0.73 0.80 -0.88 | -0.02 -0.02 -0.03 | 0.00 0.04 | 2.18 2.17", "O1 | -1.20 -2.19 0.84 | 0.04 -0.05 -0.07 | 0.00 0.14 | -1.26 -1.28", "O2 | -0.76 -0.36 2.29 | 0.09 0.21 0.48 | 0.00 0.04 | -1.24 -1.38", "Zr1 | 0.98 -1.78 1.73 | -0.12 0.08 0.00 | 0.00 0.03 | 2.60 2.58", "O3 | -0.10 2.64 -1.95 | 0.01 0.02 0.00 | 0.00 0.00 | -1.35 -1.35", "O4 | 1.51 1.85 1.05 | -0.01 0.00 -0.01 | 0.00 0.00 | -1.34 -1.34", "Zr2 | -2.29 0.89 1.40 | 0.15 -0.09 0.09 | 0.00 0.10 | 2.63 2.68", "O5 | -0.86 -0.29 -2.35 | 0.01 0.01 -0.10 | 0.00 0.01 | -1.37 -1.37", "O6 | 2.29 -0.61 0.35 | 0.00 0.03 0.00 | 0.00 0.01 | -1.38 -1.37", "O7 | 2.00 -0.64 -2.37 | 0.00 -0.01 -0.01 | 0.00 0.00 | -1.38 -1.39", "O8 | 2.65 1.92 -1.90 | 0.00 0.00 -0.01 | 0.00 0.00 | -1.36 -1.36", "Hf1 | -1.92 -1.57 -1.15 | -0.03 0.03 -0.12 | 0.00 0.05 | 2.73 2.65", "O9 | -3.26 -0.52 0.12 | 0.07 -0.01 0.02 | 0.00 0.01 | -1.38 -1.38", "Hf2 | -1.80 -1.55 3.97 | 0.05 0.05 0.04 | 0.00 0.01 | 2.80 2.78", "Zr3 | -2.13 -4.23 1.46 | 0.00 0.01 0.00 | 0.00 0.01 | 2.74 2.74", "Hf3 | 0.98 0.96 4.07 | -0.11 -0.08 -0.04 | 0.00 0.00 | 2.77 2.78", "O10 | -0.51 -0.17 5.04 | 0.01 0.01 0.23 | 0.00 0.00 | -1.41 -1.38"]}, "curves_in_HSE06": {"columns": "x | Q in u½Å | the cell's energy in eV above its own minimum, of C_O–La_Hf(+1) | of C_O–La_Hf(0). Brackets mark a point that the curve leaves out, as one charge's electrons are changing their state there or before it, and a dash one that wasn't obtained.", "points": ["-0.34 | -1.84 | 2.685 | (4.900)", "-0.28 | -1.48 | 1.450 | (3.664)", "-0.20 | -1.07 | 0.607 | (2.820)", "-0.18 | -0.94 | 0.445 | (2.658)", "0.00 | 0.00 | 0.000 | (2.187)", "0.20 | 1.07 | 0.232 | 1.907", "0.40 | 2.13 | 0.603 | 1.201", "0.60 | 3.20 | 0.919 | 0.564", "0.80 | 4.27 | 1.162 | 0.150", "1.00 | 5.34 | 1.410 | 0.000", "1.20 | 6.38 | 1.799 | 0.167", "1.37 | 7.30 | 2.374 | 0.621", "1.54 | 8.22 | 3.261 | 1.424", "1.71 | 9.14 | 4.528 | 2.630"]}, "host_crystal": {"primitive_cell_Å": ["0.0000 5.0511 0.0000", "-0.0077 0.0000 5.0781", "5.2654 0.0000 -0.0080"], "supercell_matrix": [[-2, 1, -1], [1, -2, -1], [-1, -2, 1]], "nearest_image_Å": 12.5, "means_over_directions_in_r²SCAN": {"optical_permittivity": 4.88, "static_permittivity": 23.6, "mean_longitudinal_optical_phonon_meV": 83}, "masses_of_one_band_and_valley_in_HSE06": {"electron": {"density_of_states": 1.8, "harmonic_mean": 1.8}, "hole": {"density_of_states": 2.5, "harmonic_mean": 1.7}}}, "notes_on_the_results": {"notes_with_values_in_HSE06_unless_they_name_another_method": ["At the other charge's structure C_O–La_Hf(+1) has a lower electronic state than the one whose values are given: by 0.09 eV in DD-r²SCAN (net spin 0 μB) and 0.05 eV in HISS (net spin 0 μB).", "C_O–La_Hf(0) is never the lowest charge (a negative U), by at least 0.01 eV: +1 and -1 are equal at 3.23 eV from the valence band's edge.", "In HSE06, DD-r²SCAN, HISS and r²SCAN the level stops moving along the line before it reaches the valence band. An excited state, which an extended curve may follow, or other motions could still take it there, so this doesn't show that holes are captured slowly."]}, "run_times": ["HSE06 relaxation and search for lower electronic states in our DFT code, 3 runs (144 atoms): 29 to 48 s each on one H100.", "HSE06 in our DFT code: both charges' relaxations, the points of both curves, and the searches for lower electronic states (144 atoms): 358 s on one H100.", "HSE06 relaxation of the perfect supercell, and band edges in the primitive cell, in our DFT code (144 atoms): 24 s on one H200.", "HSE06 electron–phonon couplings with the band edges in our DFT code (144 atoms): 116 s on one H100.", "DD-r²SCAN in our DFT code: both charges' relaxations, the points of both curves, and the searches for lower electronic states (144 atoms): 315 s on one H100.", "DD-r²SCAN relaxation of the perfect supercell, and band edges in the primitive cell, in our DFT code (144 atoms): 24 s on one H200.", "HISS in our DFT code: both charges' relaxations, the points of both curves, and the searches for lower electronic states (144 atoms): 338 s on one H100.", "HISS relaxation of the perfect supercell, and band edges in the primitive cell, in our DFT code (144 atoms): 34 s on one H200.", "r²SCAN in our DFT code: both charges' relaxations, the points of both curves, and the searches for lower electronic states (144 atoms): 1,045 s on 32 vCPUs (Intel Xeon 6975P-C).", "r²SCAN relaxation of the perfect supercell, and band edges in the primitive cell, in our DFT code (144 atoms): 17 s on 32 vCPUs (AMD EPYC)."]}